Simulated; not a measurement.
{"formula": "Ti5Te", "space_group": "Cmmm", "property": "surface energy and work function", "of": {"face": "(0 0 1)", "terminations": ["3 Ti, with Ti2Te at 1.99 Å beneath it as cut", "Ti2Te, with 3 Ti at 1.99 Å beneath it as cut"]}, "method": {"name": "r²SCAN on a slab", "program": "dft", "known_error": "In our r²SCAN tests on four faces of Fe and Ni, work functions were 0.25 to 1.0 eV too low, and Fe's mean surface energy matched measurement; other magnets' are untested."}, "notes": ["The slab was started in the crystal's magnetic order, and no other was tried at the face.", "The surface stress is rough: in our test on one face of a metal, it went from 0.8 to 1.9 N/m with the mesh and the thickness.", "The moments are sizes, for each element's outermost atoms, however deep those lie. Each is within a sphere whose radius is about 0.4 of its atom's shortest bond, so a change in that bond at the face changes the value by that alone.", "The cut breaks 29.8 Ti–Ti (2.83 to 3.02 Å) and 14.9 Ti–Te (2.86 to 3.02 Å) bonds per nm², for the two new faces together.", "The slab's two sides differ, so its energy and stress are their means, and any pair of numbers is in the order of the terminations.", "The slab is bare and stoichiometric. A learned potential (PET-OMat) chose its cut and starting positions, from which r²SCAN relaxed it, with its middle held. A reconstruction may have been missed, and no other thickness was tried.", "The values leave out spin–orbit coupling.", "The remaining notes are on the crystal's structure and ground state.", "r²SCAN can give a metal moments that are too large, or that the real one lacks, and can choose the wrong order."], "structure": {"cell": {"a": 4.103, "b": 13.102, "c": 3.983}, "sites": [["Ti", "2a", 0, 0, 0], ["Ti", "4i", 0, 0.3268, 0], ["Ti", "4j", 0, 0.1728, 0.5], ["Te", "2c", 0.5, 0, 0.5]], "relaxed_in": "r²SCAN", "starting_structure": "a calculated one from the Alexandria database", "slab": {"atoms": 48, "thickness_A": 15.9, "surface_cell": {"a": 6.86, "b": 8.21, "gamma": 107.3}}}, "values": {"mean_surface_energy_J_per_m2": 1.48, "work_function_eV": [4.06, 3.25], "mean_tensile_surface_stress_averaged_over_directions_N_per_m": 1.6, "outer_atoms_move_out_from_slab_middle_A": [{"Ti": {"least": -0.11, "greatest": 0.02}}, {"Ti": -0.16, "Te": 0.04}], "moment_within_spheres_of_topmost_atoms_μB": [{"Ti": {"least": 0.85, "greatest": 1.34}}, {"Ti": 1.04}], "their_moment_within_spheres_in_the_crystal_μB": [{"Ti": {"least": 0.1, "greatest": 1.08}}, {"Ti": 0.0}]}, "ground_state": {"method": "r²SCAN", "program": "dft", "energy_above_hull_meV_per_atom": 75, "magnetic_order": "antiferromagnetic"}, "run_times": {"this_property": ["The learned potential PET-OMat, first guess at the structure, which DFT may not use (12 atoms): 8 s on 4 vCPUs (AMD EPYC).", "The learned potential PET-OMat, screening and relaxations of candidate slabs, 3 runs (at most 96 atoms): from 43 s (1 face) to 2.6 min (13 faces) on 16 vCPUs, summing to 4.4 min.", "r²SCAN relaxation in a fixed cell, 4 runs (spin-polarised, cell with vacuum): from 2.1 min (24 atoms, 49 k-points, 5 steps) to 9.8 min (36 atoms, 30 k-points, 11 steps) on 16 vCPUs (AMD EPYC), summing to 24 min.", "r²SCAN single point, 7 runs (spin-polarised): from 71 s (12 atoms, 10×10×10 k-mesh) to 5.3 min (48 atoms, 56 k-points, cell with vacuum) on 16 vCPUs (AMD EPYC), summing to 19 min.", "Together these used 13 vCPU-hours.", "These runs were for 4 cuts of its faces together."]}}